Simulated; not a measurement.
{"formula": "CaVAsO6", "space_group": "P-31c", "property": "electric field gradients and quadrupole couplings", "method": {"name": "r²SCAN", "program": "dft", "known_error": "In our tests on 74 crystals, 83 quadrupole couplings of various elements lay typically 10% from the measured ones, and within 25% four times in five, though small ones can be far off."}, "notes": ["The gradients are for atoms at rest. Vzz is the tensor's principal value of largest size. A coupling is the size of eQVzz/h, for the isotope's tabulated quadrupole moment Q (Stone, IAEA, INDC(NDS)-0833, 2021).", "The remaining notes are on the crystal's structure and ground state.", "The gap in r²SCAN is typically 20 to 30% too narrow, by our tests."], "values": {"sites": {"Ca": {"Vzz_1e21_V_per_m2": -1.41, "asymmetry": 0.0, "isotope": "43Ca", "quadrupole_coupling_size_MHz": 1.39, "highest_NQR_line_MHz": 0.298}, "V": {"Vzz_1e21_V_per_m2": 1.57, "asymmetry": 0.0, "isotope": "51V", "quadrupole_coupling_size_MHz": 1.98, "highest_NQR_line_MHz": 0.424}, "As": {"Vzz_1e21_V_per_m2": -0.27, "asymmetry": 0.0, "Vzz_axis": "along c", "isotope": "75As", "quadrupole_coupling_size_MHz": 2.0, "highest_NQR_line_MHz": 0.999}, "O": {"Vzz_1e21_V_per_m2": 6.9, "asymmetry": 0.45, "isotope": "17O", "quadrupole_coupling_size_MHz": 4.27, "highest_NQR_line_MHz": 1.23}}}, "structure": {"cell": {"a": 4.913, "c": 10.053}, "sites": [["Ca", "2b", 0, 0, 0], ["V", "2c", "1/3", "2/3", 0.25], ["As", "2d", "2/3", "1/3", 0.25], ["O", "12i", 0.0067, 0.383, 0.6476]], "relaxed_in": "r²SCAN", "starting_structure": "a calculated one from the Alexandria database"}, "ground_state": {"method": "r²SCAN", "program": "dft", "energy_above_hull_meV_per_atom": 62, "magnetic_order": "none"}, "notes_on_the_results": {"notes": ["By Löwdin's projections, As's p orbital along the axis of Vzz holds 0.65 electrons, and the two across it 0.66 each on average. These counts move charge from anions to cations, so they compare only between sites with like neighbours, and to about 0.03 electron. In our tests an imbalance of under 0.2 electron followed the gradient poorly."]}, "run_times": {"this_property": ["r²SCAN single point with electric field gradients (18 atoms, 256 k-points): 11 s on 4 vCPUs (AMD EPYC).", "r²SCAN single point (18 atoms, 256 k-points): 16 s on 4 vCPUs (AMD EPYC).", "Together these used 1.8 vCPU-minutes."]}}